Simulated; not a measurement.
{"formula": "Mo8P5", "space_group": "Pm", "property": "surface energy and work function", "of": {"face": "(0 0 1)", "terminations": ["Mo, with Mo at 0.43 Å and P at 0.62 Å beneath it as cut", "P, with Mo at 0.36 Å beneath it as cut"]}, "method": {"name": "r²SCAN on a slab", "program": "dft", "known_error": "In our r²SCAN tests, work functions were 0.2 eV too low on average and up to 0.7 (37 faces of 16 crystals), and five elements' mean surface energies within 21% of measurement; compounds' are untested."}, "notes": ["The surface stress is rough: in our test on one face of a metal, it went from 0.8 to 1.9 N/m with the mesh and the thickness.", "The cut breaks 28.7 Mo–Mo (2.97 to 3.08 Å) and 23.9 Mo–P (2.38 to 3.02 Å) bonds per nm², for the two new faces together.", "The slab's two sides differ, so its energy and stress are their means, and any pair of numbers is in the order of the terminations.", "The slab is bare and stoichiometric. A learned potential (PET-OMat) chose its cut and starting positions, from which r²SCAN relaxed it, with its middle held. A reconstruction may have been missed, and no other thickness was tried."], "values": {"mean_surface_energy_J_per_m2": 2.02, "work_function_eV": [4.51, 5.1], "mean_tensile_surface_stress_averaged_over_directions_N_per_m": 1.6, "outer_atoms_move_out_from_slab_middle_A": [{"Mo": -0.35}, {"P": 0.42}]}, "structure": {"cell": {"a": 6.537, "b": 3.204, "c": 9.412, "beta": 109.51}, "sites": [["Mo", "1a", 0, 0, 0], ["Mo", "1a", 0.008, 0, 0.3215], ["Mo", "1a", 0.2142, 0, 0.7545], ["Mo", "1a", 0.4451, 0, 0.5316], ["Mo", "1a", 0.568, 0, 0.0589], ["Mo", "1b", 0.3394, 0.5, 0.2499], ["Mo", "1b", 0.6071, 0.5, 0.8029], ["Mo", "1b", 0.8177, 0.5, 0.5324], ["P", "1a", 0.6337, 0, 0.3262], ["P", "1a", 0.8337, 0, 0.733], ["P", "1b", 0.187, 0.5, 0.5397], ["P", "1b", 0.2727, 0.5, 0.9595], ["P", "1b", 0.8628, 0.5, 0.127]], "relaxed_in": "r²SCAN", "starting_structure": "a measured one from the Crystallography Open Database", "slab": {"atoms": 26, "thickness_A": 17.7, "surface_cell": {"a": 3.2, "b": 6.54, "gamma": 90.0}}}, "ground_state": {"method": "r²SCAN", "program": "dft", "energy_above_hull_meV_per_atom": 31, "magnetic_order": "none"}, "notes_on_the_results": {"notes": ["Another cut of this face gives 2.01 J/m², as the mean of its two sides."]}, "run_times": {"this_property": ["The learned potential PET-OMat, first guess at the structure, which DFT may not use (13 atoms): 11 s on 4 vCPUs (AMD EPYC).", "The learned potential PET-OMat, screening and relaxations of candidate slabs, 3 runs (at most 112 atoms): from 51 s (1 face) to 3.5 min (12 faces) on 16 vCPUs (Intel Xeon), summing to 5.2 min.", "r²SCAN relaxation in a fixed cell, 5 runs (cell with vacuum): from 48 s (26 atoms, 48 k-points, 8 steps) to 2.1 min (52 atoms, 24 k-points, 10 steps) on 16 vCPUs (AMD EPYC), summing to 7.0 min.", "r²SCAN single point, 9 runs: from 28 s (13 atoms, 1,122 k-points) to 1.7 min (26 atoms, 153 k-points, cell with vacuum) on 16 vCPUs, summing to 8.0 min.", "Together these used 5.4 vCPU-hours.", "These runs were for 5 cuts of its faces together."]}}